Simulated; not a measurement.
{"formula": "CuAlTe2", "space_group": "I-42d", "property": "surface energy and band edges", "of": {"face": "(1 1 0)", "termination": "CuAlTe2, with CuAlTe2 at 2.13 Å beneath it as cut"}, "method": {"name": "r²SCAN+rVV10 on a slab, with HSE06 for the band edges that are marked so", "program": "dft", "known_error": "In our tests on ten faces, ionisation energies were on average 0.4 eV off in HSE06 and 0.8 in r²SCAN, and up to 1.1 and 1.7 too low (MgO), and seven faces' affinities 0.3 and 0.4 eV off on average, and up to 0.9 and 1.2; the surface energy is untested."}, "notes": ["The band edges are the crystal's own, and leave out the face's states in the gap.", "The cut breaks 3.9 Al–Te (2.63 Å) and 3.9 Cu–Te (2.57 Å) bonds per nm², for the two new faces together.", "The slab is bare and stoichiometric. A learned potential (PET-OMat) chose its cut and starting positions, from which r²SCAN+rVV10 relaxed it, with its middle held. A reconstruction may have been missed.", "The remaining notes are on the crystal's structure and ground state.", "r²SCAN+rVV10 puts Cu's and Ag's filled d levels too high, so such a compound's gap is typically 0.6 to 1.1 eV too narrow, and can close.", "With spin–orbit coupling a gap in r²SCAN+rVV10 is usually too narrow, so it needn't be nearer the real one than the gap without."], "structure": {"cell": {"a": 6.015, "c": 11.953}, "sites": [["Cu", "4a", 0, 0, 0], ["Al", "4b", 0, 0, 0.5], ["Te", "8d", 0.2408, 0.25, 0.125]], "relaxed_in": "r²SCAN+rVV10", "starting_structure": "a calculated one from the Materials Project", "slab": {"atoms": 40, "thickness_A": 21.3, "surface_cell": {"a": 7.34, "b": 7.34, "gamma": 109.1}}}, "values": {"surface_energy_J_per_m2": 0.52, "ionisation_energy_eV": 4.99, "electron_affinity_eV": 3.29, "ionisation_energy_hse06_eV": 5.42, "electron_affinity_hse06_eV": 3.15, "gap_at_face_eV": 1.07, "empty_surface_states_below_conduction_bottom_eV": 0.63, "tensile_surface_stress_averaged_over_directions_N_per_m": 0.5, "outer_atoms_move_out_from_slab_middle_A": {"Te": {"least": 0.02, "greatest": 0.41}, "Al": -0.75, "Cu": -0.61}}, "ground_state": {"method": "r²SCAN+rVV10", "program": "dft", "energy_above_hull_meV_per_atom": 0, "magnetic_order": "none"}, "notes_on_the_results": {"notes": ["The values leave out spin–orbit coupling, which takes the crystal's gap from 1.70 to 1.54 eV, and can move both band edges."]}, "run_times": {"this_property": ["The learned potential PET-OMat, first guess at the structure, which DFT may not use (8 atoms): 11 s on 4 vCPUs (Intel Xeon).", "The learned potential PET-OMat, screening and relaxations of candidate slabs, 4 runs (at most 128 atoms): from 40 s (1 face) to 3.1 min (13 faces) on 16 vCPUs (Intel Xeon), summing to 6.7 min.", "r²SCAN+rVV10 relaxation in a fixed cell, 6 runs (cell with vacuum): from 1.9 min (32 atoms, 9 k-points, 4 steps) to 47 min (64 atoms, 8 k-points, 8 steps) on 16 vCPUs, summing to 72 min.", "r²SCAN+rVV10 single point, 6 runs: from 18 s (8 atoms, 54 k-points) to 2.3 min (24 atoms, 4 k-points, cell with vacuum) on 4 vCPUs, summing to 6.7 min.", "r²SCAN+rVV10 single point, 11 runs: from 19 s (8 atoms, 160 k-points) to 5.5 min (64 atoms, 10 k-points, cell with vacuum) on 16 vCPUs, summing to 24 min.", "r²SCAN+rVV10 single point with band energies, 3 runs (cell with vacuum): from 1.7 min (32 atoms, 12 k-points, bands at 20 k-points) to 18 min (64 atoms, 10 k-points, bands at 14 k-points) on 16 vCPUs, summing to 26 min.", "r²SCAN+rVV10 single point with band energies, 2 runs (8 atoms, bands at 1 k-point): 28 s (32 k-points) and 31 s (75 k-points) on 4 vCPUs (Intel Xeon).", "HSE06 single point with band energies (8 atoms, 75 k-points, bands at 4 k-points): 56 s on 16 vCPUs (AMD EPYC).", "HSE06 single point, 3 runs (cell with vacuum): from 2.9 min (24 atoms, 4 k-points) to 35 min (40 atoms, 3 k-points) on 16 vCPUs, summing to 48 min.", "Together these used 48 vCPU-hours.", "These runs were for 4 cuts of its faces together."]}}